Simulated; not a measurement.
{"formula": "La6YRh4", "space_group": "P1", "property": "plasma frequency and Fermi velocity", "method": {"name": "r²SCAN", "program": "The DFT code and BoltzTraP2 26.3.1", "known_error": "In our tests on 28 metals, its plasma frequencies missed the measured ones by 13% in the median and were mostly too high, most of all in the magnets Fe and FeSn, at 1.7 and 2.6 times the measured."}, "notes": ["BoltzTraP2 interpolated the bands from 2794 irreducible k-points. The sums over the Fermi surface are at 300 K, without spin–orbit coupling. The plasma frequency is Drude's, unscreened. All electrons are taken to have one mean free path λ, which isn't calculated. Correlations that make electrons heavier are left out."], "structure": {"cell": {"a": 6.402, "b": 6.773, "c": 8.025, "alpha": 106.2, "beta": 101.63, "gamma": 106.58}, "sites": [["La", "1a", 0, 0, 0], ["La", "1a", -0.02, 0.8093, 0.382], ["La", "1a", 0.0275, 0.4449, 0.7412], ["La", "1a", 0.3407, 0.5982, 0.191], ["La", "1a", 0.4688, 0.1499, 0.7767], ["La", "1a", 0.6371, 0.1884, 0.2744], ["Y", "1a", 0.5315, 0.6149, 0.6397], ["Rh", "1a", 0.19, 0.2534, 0.3556], ["Rh", "1a", 0.4455, 0.8319, 0.9648], ["Rh", "1a", 0.7046, 0.9767, 0.553], ["Rh", "1a", 0.7312, 0.562, -0.0026]], "relaxed_in": "r²SCAN", "starting_structure": "a calculated one from the Alexandria database"}, "values": {"plasma_frequency_eV": 1.74, "rms_fermi_velocity_1e5_m_per_s": 1.99, "resistivity_times_mean_free_path_1e-16_ohm_m2": 34.6, "lowest_plasma_frequency_eV": 1.58, "highest_plasma_frequency_eV": 1.92, "resistivity_times_mean_free_path_along_best_axis_1e-16_ohm_m2": 29.5, "resistivity_times_mean_free_path_along_worst_axis_1e-16_ohm_m2": 38.9}, "ground_state": {"method": "r²SCAN", "program": "dft", "energy_above_hull_meV_per_atom": 92, "magnetic_order": "none"}, "notes_on_the_results": {"notes": ["The plasma frequency is 1.92 eV at 20° from b, 1.71 at 2° from the normal to the bc plane and 1.58 at 11° from [011], with a root mean square of 1.74. On their own k-mesh, these sums have 0.82 states per eV and atom at the Fermi level.", "The resistivity times λ is 29.5 × 10⁻¹⁶ Ω m² at 17° from [01−1], 36.8 at 7° from a and 38.9 at 21° from [011], with a harmonic mean of 34.6."]}, "run_times": {"this_property": ["r²SCAN single point with band energies, 9 runs (11 atoms, 175 k-points): from 37 s (bands at 386 k-points) to 5.4 min (bands at 932 k-points) on 16 vCPUs, summing to 18 min.", "BoltzTraP2, band interpolation and Boltzmann transport, 4 runs (11 atoms, 6 bands): from 4 s (141 irreducible k-points) to 49 s (2,794 irreducible k-points) on 4 vCPUs (AMD EPYC), summing to 65 s.", "Together these used 4.9 vCPU-hours."]}}